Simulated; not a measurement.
{"formula": "Ba3MgTa2O9", "space_group": "P-3m1", "property": "relaxed structure and ground state", "method": {"name": "PBE", "program": "VASP 6.6.1", "in_general": "The crystal is relaxed with density functional theory in VASP, a plane-wave PAW code, using PBE, a GGA functional, with spin. DFT starts from a learned potential's guess (PET-MAD or PET-OMat) where that lies near the starting structure, and from the starting structure too where the guess goes far. A few collinear magnetic orders are tried wherever a moment survives, and the relaxation keeps the starting symmetry unless such an order lowers it. All this is at 0 K, for perfectly ordered crystals, without zero-point energy, spin–orbit coupling, a Hubbard U or long-range dispersion forces. VASP gives the energies, forces and stresses, and our own optimiser moves the atoms and the cell, with the stress corrected for the finite cutoff."}, "values": {"volume_Å3_per_atom": 14.02, "density_g_per_cm3": 7.44, "formation_energy_eV_per_atom": -3.012, "band_gap_eV": 3.37, "least_direct_gap_eV": 3.56, "magnetic_order": "none"}, "structure": {"cell": {"a": 5.825, "c": 7.157}, "sites": [["Ba", "1a", 0, 0, 0], ["Ba", "2d", "1/3", "2/3", 0.3358], ["Mg", "1b", 0, 0, 0.5], ["Ta", "2d", "1/3", "2/3", 0.8231], ["O", "3e", 0.5, 0, 0], ["O", "6i", 0.1719, 0.8281, 0.6753]], "relaxed_in": "PBE", "starting_structure": "a measured one from the Crystallography Open Database", "before_relaxation": {"space_group": "P-3m1", "cell": {"a": 5.774, "c": 7.094}, "sites": [["Ba", "1a", 0, 0, 0], ["Ba", "2d", "1/3", "2/3", 0.335], ["Mg", "1b", 0, 0, 0.5], ["Ta", "2d", "1/3", "2/3", 0.8224], ["O", "3e", 0.5, 0, 0], ["O", "6i", 0.1708, 0.8292, 0.6748]]}}, "measured": ["Measured at an unlisted temperature: a = 5.774 Å and c = 7.094 Å (Lufaso, Chemistry of Materials, 2004; COD 4000400). The relaxed volume is 2.7% larger. In the measured cell, the relaxed fractional coordinates put every atom within 0.02 Å of its measured place."], "notes_on_the_results": {"notes": ["Relaxed Ba₃MgTa₂O₉: space group P-3m1, 15 atoms in the primitive cell, 14.02 Å³ per atom, 7.44 g/cm³", "Neighbours: Ba1 has 12 O (6 at 2.90 and 6 at 2.91 Å) [BaO₁₂ cuboctahedron]. Ba2 has 12 O (6 at 2.91 and 6 at 2.93 Å) [BaO₁₂ cuboctahedron]. Mg has 6 O at 2.14 Å [MgO₆ octahedron]. Ta has 6 O (3 at 1.94 and 3 at 2.10 Å) [TaO₆ octahedron]. O1 has 2 Ta at 2.10 Å (180° apart) and 4 Ba (2 at 2.91 and 2 at 2.93 Å). O2 has 1 Ta at 1.94 Å, 1 Mg at 2.14 Å and 4 Ba (1 at 2.90, 2 at 2.91 and 1 at 2.93 Å). The shortest Ba–Ta distance is 3.49 Å and Ba–Mg 3.56 Å.", "Formation energy: −3.012 eV per atom, from bcc Ba (space group Im-3m), hcp Mg (space group P6_3/mmc), bcc Ta (space group Im-3m) and O₂ molecules.", "Magnetism: no moments survive from a start with parallel spins.", "Band gap (PBE): 3.37 eV, indirect, from A to Γ. The least direct gap is 3.56 eV, at Γ."]}, "run_times": {"this_calculation": ["VASP, PBE single point, 2 runs (15 atoms): 33 s (5×5×5 k-mesh) and 54 s (36 k-points, spin-polarised, light settings) on 32 vCPUs (Intel Xeon).", "The learned potential PET-OMat, finite-difference Hessian to precondition DFT's relaxation (15 atoms): 13 s on 4 vCPUs (AMD EPYC).", "VASP, PBE relaxation (15 atoms, 36 k-points, 3 steps): 45 s on 32 vCPUs (Intel Xeon).", "VASP, PBE single point with band energies (15 atoms, 4×4×4 k-mesh, bands at 46 k-points): 67 s on 32 vCPUs (AMD EPYC).", "Together these used 1.8 vCPU-hours."]}}